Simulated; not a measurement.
{"formula": "Y2GeI2", "space_group": "R-3m", "property": "refractive index and optical absorption", "method": {"name": "r²SCAN+rVV10 by independent particles, moved to HSE06's gap, without excitons, local fields, phonons or spin–orbit coupling", "program": "dft", "known_error": "In our tests on 54 crystals with direct gaps over 1.2 eV, it missed the refractive index measured below the gap by 3% on average, while Abbe numbers were about a quarter too high, and absorption near the edge was often only half the measured."}, "notes": ["Local fields would lower the index and the absorption most for light polarised perpendicular to its layers. In our tests on four layered semiconductors, that index less the one within the layers was 0.2 to 0.6 too high, so a large birefringence may be half the real one, and a small one many times too small or of the wrong sign. If p, d or f levels of I form a band edge, spin–orbit coupling mixes them, which can shrink the spread between polarisations.", "Coordinates of k are in the reciprocal axes of the conventional cell.", "The remaining notes are on the crystal's structure and ground state.", "With spin–orbit coupling a gap in r²SCAN+rVV10 is usually too narrow, so it needn't be nearer the real one than the gap without."], "caution": "The crystal's structure or ground state is in some doubt; see the notes after the results.", "structure": {"cell": {"a": 4.215, "c": 31.629}, "sites": [["Y", "6c", 0, 0, 0.3824], ["Ge", "3a", 0, 0, 0], ["I", "6c", 0, 0, 0.221]], "relaxed_in": "r²SCAN+rVV10", "starting_structure": "a calculated one from the Materials Project"}, "values": {"refractive_index_at_long_wavelengths": 3.25, "electronic_permittivity": 10.5, "refractive_index_at_589_nm": 2.75, "refractive_index_at_589_nm_by_polarisation": {"across c": 2.64, "along c": 3.27}, "birefringence_at_long_wavelengths": 0.688, "birefringence_at_589_nm": 0.635, "abbe_number": null, "onset_of_direct_absorption_at_1_per_μm_eV": 1.02, "onset_above_band_gap_eV": 0.45, "onset_of_direct_absorption_at_10_per_μm_eV": 1.05, "direct_absorption_at_589_nm_per_μm": 32, "efficiency_of_an_ideal_solar_cell_0.5_μm_thick_by_direct_absorption_percent": 12.8}, "ground_state": {"method": "r²SCAN+rVV10", "program": "dft", "energy_above_hull_meV_per_atom": 0, "magnetic_order": "none"}, "notes_on_the_results": {"notes": ["Every transition is moved up by 0.24 eV, which makes the least direct gap 1.02 eV, as in HSE06. The band gap in HSE06 is 0.57 eV, and without phonons nothing is absorbed between the two.", "The transition across r²SCAN+rVV10's least direct gap, at the zone-boundary point k = (0.5, 0, 0.5), is allowed: its Kane energy 2|p|²/m is 1.45 eV, as a mean over polarisations (2.2 across c and 0.00 along c).", "Some polarisation reaches 1 per μm at 1.02 eV, and at 1.56 eV all of them do, a spread of 0.54 eV. By axis, it is first reached at 1.02 eV across c and 1.56 eV along c.", "Up to 8 eV, the mean ε₂, smoothed by 0.1 eV, has peaks of 11 at 1.2 eV, 7.9 at 4.4 eV and 9.6 at 6.1 eV.", "Light of 589 nm lies above the direct gap, so the index there is the real part of a complex one, which we haven't tested and which can change fast with the wavelength. The mean index doesn't rise from 656 nm to 486, where it is 2.80 and 2.28, so it has no Abbe number.", "Sunlight (AM1.5G) offers 64.0 mA/cm² above the band gap of 0.57 eV, of which a film 500 nm thick on a mirror, with no reflection at its front, absorbs 47.2 by direct transitions. With only the radiative loss of a perfect absorber with that gap, a film's efficiency would be 12.8%. With so indirect a gap a real film also absorbs with a phonon's help, as silicon does, and could be far more efficient.", "Spin–orbit coupling, which is left out, narrows the band gap by 0.12 eV, but hardly changes the least direct one.", "The onsets share the error of HSE06's gap. In our tests on 27 semiconductors to which it gave under 1 eV, HSE06 missed the measured gap by 0.2 eV on average.", "The remaining notes are on the crystal's structure and ground state.", "In r²SCAN+rVV10, a gap as narrow as this crystal's is often half the real one, or less."]}, "run_times": {"this_property": ["HSE06 single point with band energies (5 atoms, 100 k-points, bands at 2 k-points): 11 s on 16 vCPUs (AMD EPYC).", "r²SCAN+rVV10 single point with independent-particle optics (5 atoms, 242 k-points, 121-point k-mesh for the optics, 74 bands, k·p interpolation between the k-points): 60 s on 4 vCPUs (Intel Xeon).", "r²SCAN+rVV10 single point with independent-particle optics (5 atoms, 242 k-points, 1 k-point for the optics, 19 empty bands): 27 s on 4 vCPUs (Intel Xeon).", "Together these used 8.7 vCPU-minutes."]}}